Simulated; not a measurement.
{"material": "amorphous HfO₂", "defect": "Yb in place of Hf", "method": "These results are calculated by density functional theory, in the hybrid HSE06 unless a key names another functional. The film is modelled by 6 periodic cells, with no surface, which were chosen from 12 for a low energy and a wide gap. First the learned potential PET-MAD-S 1.6 quenched them from the melt at about 70 K/ps, with springs to keep hot anions from pairing. r²SCAN then aged each by keeping whichever of over 100 local disturbances lowered it, and r²SCAN+rVV10 relaxed it to zero stress. Plain r²SCAN then relaxed its atoms once more. Each site is a random Hf atom of a cell. The film only relaxes about the defect, and isn't melted or annealed with it, so an impurity that was there during growth may be bonded otherwise. Our plane-wave PAW DFT code relaxed each charge at fixed volume and spin, first in r²SCAN (500 eV) from distorted starts and from the neighbouring charges' structures, and then in HSE06 (450 eV) from the best of those, at Γ. Spin–orbit coupling and zero-point motion are left out. Charged cells have Kumagai and Oba's correction, and vertical levels that of Gake et al., both in our own code, with the film's dielectric constants from perturbation theory in r²SCAN, at Γ in one to three of its cells.", "known_error": "In our tests, mostly on vacancies, H and main-group guests in oxides and nitrides, a site's thermodynamic level in HSE06 moved by 0.05 eV in VASP at the same structures (root mean square), by 0.2 in a cell four times as large, and by 0.2 with 60% more starts, which moved a mean of six sites by 0.1. Most hardly moved, and a few by 1 eV or more. Those starts moved HSE06's vertical levels by 0.4 eV, and formation energies in both HSE06 and r²SCAN by 0.2, apart from two sites in Si₃N₄. Where we compared them, HSE06's gaps of such cells lay from about 1.5 eV under measured ones (SiO₂ and AlN) to about 1 over (Nb₂O₅), so whether a level near an edge is in a real film's gap isn't settled.", "check_against_measurements": "In HSE06, eleven vertical levels in amorphous oxides were 0.9 eV from measured absorption, photoemission and detrapping energies (root mean square), which misses our bar of 0.6, though an absorption also has the attraction that these leave out. The error in a change was 1.2 eV, against 2.1 for predicting none. HSE06's thermodynamic levels in two silicate glasses failed against redox potentials in melts: under 80% of pairs were in order, and changes were worse than predicting none. A melt compensates each charge and these cells don't, and the errors follow the defect's charge, by about 1 eV for each unit.", "warnings": ["Where a relaxed state has an unpaired hole on the film's anions, its spin was only tried parallel to the 4f shell's."], "definitions": "A level is the Fermi level at which two relaxed charges are equal in energy, whatever barrier lies between them. A vertical level keeps the atoms of its first charge, and has no attraction between electron and hole. Each method's edges are its own highest filled and lowest empty levels of the same cell with nothing added. They can be tail states, and they and the film's own traps can lie on the miscoordinated atoms that a fast quench leaves. U is the level at which a charge gains an electron less that at which it loses one. It is given only at sites where every carrier is on or beside the defect, and the spin on the Yb changes in both steps with no bond between anions made or broken, so its mean needn't be the difference of the mean levels. A carrier counts as spread if under about half of it lies in a sphere of 15 atoms' volume. So small a cell can't hold a shallow, hydrogen-like state. A state with no unpaired electron is spin-restricted. Each method has its own state of each charge, which is the lowest that it found, except that one with a spread carrier has to be 0.7 eV lower to count, and one with a carrier trapped elsewhere 0.5 eV. Charges that weren't tried can be lower, as the film itself can trap further carriers. A bond is any contact within 0.45 Å of the covalent radii's sum that no third atom bridges at over 80°. Formation energies have the Fermi level at the method's own valence edge, and exchange atoms with fcc Yb and hcp Hf. They leave out what the glass itself gained, where undoing the defect shows a gain. If the Yb held all the change, its formal valence would be the charge plus 4. An atom's spin or share is that in its Voronoi cell.", "charges_tried": ["0", "−1", "−2"], "site": "5 of 6", "place_angstrom": [3.06, 3.45, 5.33], "bonds_of_the_Hf_that_was_there_in_r2scan": "O at 1.96, O at 2.06, O at 2.07, O at 2.17, O at 2.19, O at 2.21 Å", "the_host_cells_atoms_by_number_of_bonds_in_r2scan": {"Hf": {"5": 1, "6": 17, "7": 16, "8": 1, "9": 1}, "O": {"2": 2, "3": 48, "4": 22}}, "structure_before_relaxing_made_from_the_r2scan_host": {"lattice_angstrom": [[11.121, 0.202, -0.323], [0.203, 11.042, -0.149], [-0.323, -0.149, 10.817]], "positions_angstrom": {"Hf1": [4.98, 5.27, 3.17], "Hf2": [10.66, 5.91, 9.07], "Hf3": [10.78, 9.32, 4.62], "Hf4": [8.72, 0.39, 9.89], "Hf5": [2.32, 7.56, 9.04], "Hf6": [1.1, 0.61, 3.82], "Hf7": [5.89, 2.84, 9.09], "Hf8": [9.4, 3.11, 7.99], "Hf9": [2.0, 3.44, 8.98], "Hf10": [10.93, 4.09, 4.29], "Hf11": [3.6, 10.79, 1.56], "Hf12": [7.27, 9.58, 3.83], "Hf13": [7.41, 6.51, 8.43], "Hf14": [3.95, 2.83, 0.96], "Hf15": [5.07, 8.08, 0.46], "Hf16": [4.77, 7.04, 6.09], "Hf17": [9.9, 5.91, 1.85], "Hf18": [1.32, 6.04, 6.31], "Hf19": [1.15, 1.34, 0.29], "Hf20": [9.69, 2.65, 1.61], "Hf21": [2.74, 8.35, 3.7], "Hf22": [10.43, 8.99, 8.41], "Hf23": [6.66, 0.23, 1.15], "Hf24": [2.11, 5.66, 0.87], "Hf25": [8.87, 1.4, 5.24], "Hf26": [3.83, 10.67, 5.91], "Hf27": [0.79, 0.04, 7.75], "Hf28": [7.2, 9.42, 6.94], "Hf29": [5.41, 1.33, 4.02], "Hf30": [8.52, 8.48, 0.38], "Hf31": [6.93, 5.32, 0.62], "Hf32": [4.43, 10.72, 9.2], "Hf33": [6.43, 3.91, 5.71], "Hf34": [0.59, 8.79, 1.26], "Hf35": [8.18, 6.65, 5.09], "O36": [8.67, 4.35, 1.07], "O37": [10.14, 7.97, 1.64], "O38": [5.57, 1.1, 10.1], "O39": [9.6, 5.77, 3.84], "O40": [1.12, 7.64, 5.08], "O41": [0.56, 7.69, 10.29], "O42": [5.56, 6.47, 1.66], "O43": [5.19, 10.17, 0.38], "O44": [9.01, 8.42, 4.2], "O45": [1.25, 2.38, 4.8], "O46": [3.94, 3.25, 9.78], "O47": [5.96, 7.8, 7.59], "O48": [0.91, 9.47, 3.23], "O49": [6.46, 4.76, 9.46], "O50": [1.7, 5.43, 9.55], "O51": [2.92, 0.15, 7.9], "O52": [0.31, 6.98, 7.92], "O53": [10.58, -0.02, 9.11], "O54": [3.12, 10.57, 3.61], "O55": [3.07, 6.75, 7.3], "O56": [9.07, 7.45, 9.44], "O57": [3.5, 6.95, 0.02], "O58": [9.49, 2.67, 3.74], "O59": [3.82, 1.52, 5.39], "O60": [0.0, 3.83, 8.78], "O61": [4.81, 3.33, 3.99], "O62": [5.56, 10.47, 4.6], "O63": [1.73, 7.18, 2.15], "O64": [0.06, 5.55, 0.54], "O65": [4.97, 1.23, 2.02], "O66": [7.13, 9.21, 1.81], "O67": [4.55, 5.03, 5.66], "O68": [10.21, 1.58, 6.78], "O69": [8.44, 3.38, 6.28], "O70": [6.57, 8.01, 5.03], "O71": [6.51, 7.24, 10.26], "O72": [10.36, 2.31, -0.39], "O73": [5.53, 10.49, 7.42], "O74": [10.8, 5.14, 6.0], "O75": [7.87, 2.03, 8.84], "O76": [2.0, 3.34, 0.27], "O77": [7.16, 0.42, 3.14], "O78": [8.53, 7.67, 6.91], "O79": [7.39, 10.06, 10.35], "O80": [1.75, 4.89, 4.66], "O81": [3.7, 8.69, 5.56], "O82": [8.36, -1.0, 8.35], "O83": [6.99, 5.67, 6.59], "O84": [2.42, 1.56, 2.18], "O85": [3.38, 4.58, 2.01], "O86": [4.05, 6.82, 4.01], "O87": [1.18, 1.61, 9.02], "O88": [6.84, 5.29, 4.09], "O89": [5.77, 3.83, 1.31], "O90": [3.92, 8.78, 2.04], "O91": [2.39, 3.99, 7.09], "O92": [8.87, 5.04, 8.53], "O93": [8.27, 1.39, 0.86], "O94": [10.12, 9.84, -0.04], "O95": [8.08, 10.58, 5.48], "O96": [11.11, 1.24, 1.8], "O97": [1.44, 9.28, 8.47], "O98": [1.82, 10.35, 0.72], "O99": [5.49, 3.0, 7.24], "O100": [10.67, 9.74, 6.53], "O101": [1.69, 10.79, 5.66], "O102": [6.91, 2.06, 5.01], "O103": [10.45, 11.26, 4.11], "O104": [3.31, 0.96, -0.1], "O105": [8.13, 6.72, 1.45], "O106": [3.96, 8.71, 9.39], "O107": [11.02, 4.19, 2.27], "Yb108": [3.06, 3.45, 5.33]}}, "gap_in_hse06_ev": 5.72, "gap_in_r2scan_ev": 4.56, "levels": [{"charges": "0/−1", "above_valence_edge_in_hse06_ev": 1.1, "below_conduction_edge_in_hse06_ev": 4.62, "above_valence_edge_in_r2scan_ev": 0.39, "notes_on_hse06": ["Here a carrier lies mainly on the film's atoms beyond the defect's first neighbours at charge 0, in a trap that the film has anyway or that the defect made."]}, {"charges": "−1/−2", "above_valence_edge_in_hse06_ev": 4.51, "below_conduction_edge_in_hse06_ev": 1.21, "above_valence_edge_in_r2scan_ev": 3.13}], "vertical_levels": [{"from_charge": "−1", "to_charge": "−2", "above_valence_edge_in_hse06_ev": 5.52, "below_conduction_edge_in_hse06_ev": 0.2}, {"from_charge": "−2", "to_charge": "−1", "above_valence_edge_in_hse06_ev": 3.41, "below_conduction_edge_in_hse06_ev": 2.3}], "states_in_hse06": [{"charge": "0", "unpaired_electrons": 2, "carriers": "some trapped elsewhere in the film", "lowest_of_the_charges_tried_at_fermi_levels": "below 1.10 eV", "formation_energy_in_r2scan_ev": 2.89, "bonds_of_the_added_Yb": "O at 2.11, O at 2.14, O at 2.22, O at 2.30, O at 2.34, O at 2.41 Å", "atoms_with_most_spin": [{"atom": "Yb108", "spin": 0.98}, {"atom": "O74", "spin": 0.69, "from_the_added_atom_angstrom": 4.4, "bonds": "Hf at 2.22, Hf at 2.25, Hf at 2.35 Å"}, {"atom": "O39", "spin": 0.27, "from_the_added_atom_angstrom": 5.1, "bonds": "Hf at 2.02, Hf at 2.11, Hf at 2.15 Å"}], "unpaired_electrons_tried_in_either_method": [2], "starts": {"HSE06": 3, "r²SCAN": 9}, "failed_starts_in_either_method": {"It passed its time limit.": 2}, "largest_force_ev_per_angstrom": 0.026, "relaxed_positions_of_atoms_that_moved_over_0.15_angstrom": {"Hf1": [5.06, 5.35, 3.31], "Hf14": [4.01, 2.78, 0.83], "O46": [3.87, 3.16, 9.61], "O60": [-0.03, 3.94, 8.56], "O61": [5.08, 3.39, 3.99], "O67": [4.68, 5.14, 5.62], "O74": [10.34, 5.64, 5.75], "O80": [1.48, 4.95, 4.68], "O83": [7.18, 5.65, 6.62], "O85": [3.57, 4.53, 2.0], "O89": [5.91, 3.64, 0.74], "O91": [2.21, 4.21, 7.07], "O92": [8.88, 5.02, 8.68], "O94": [10.07, 9.92, 0.14], "O99": [5.58, 3.12, 7.31], "O102": [6.93, 2.01, 5.17]}}, {"charge": "−1", "unpaired_electrons": 1, "carriers": "on or beside the defect", "lowest_of_the_charges_tried_at_fermi_levels": "above 1.10 eV and below 4.51 eV", "formation_energy_in_r2scan_ev": 3.28, "correction_included_in_hse06_ev": 0.1, "bonds_of_the_added_Yb": "O at 2.11, O at 2.15, O at 2.19, O at 2.28, O at 2.36, O at 2.41 Å", "atoms_with_most_spin": [{"atom": "Yb108", "spin": 0.98}], "unpaired_electrons_tried_in_either_method": [1], "starts": {"HSE06": 1, "r²SCAN": 10}, "largest_force_ev_per_angstrom": 0.038, "relaxed_positions_of_atoms_that_moved_over_0.15_angstrom": {"Hf1": [5.05, 5.35, 3.31], "Hf35": [8.35, 6.6, 5.15], "O39": [9.52, 5.73, 3.68], "O45": [1.07, 2.39, 4.79], "O46": [3.86, 3.15, 9.62], "O61": [5.06, 3.38, 3.97], "O67": [4.67, 5.13, 5.62], "O74": [10.49, 5.48, 5.86], "O80": [1.52, 4.97, 4.63], "O83": [7.2, 5.62, 6.61], "O85": [3.56, 4.53, 1.99], "O89": [5.89, 3.62, 0.73], "O91": [2.18, 4.18, 7.06], "O102": [6.92, 2.0, 5.15]}}, {"charge": "−2", "unpaired_electrons": 0, "carriers": "on or beside the defect", "lowest_of_the_charges_tried_at_fermi_levels": "above 4.51 eV", "formation_energy_in_r2scan_ev": 6.41, "correction_included_in_hse06_ev": 0.43, "bonds_of_the_added_Yb": "O at 2.23, O at 2.25, O at 2.30, O at 2.42, O at 2.48, O at 2.59 Å", "unpaired_electrons_tried_in_either_method": [0], "starts": {"HSE06": 1, "r²SCAN": 10}, "largest_force_ev_per_angstrom": 0.037, "relaxed_positions_of_atoms_that_moved_over_0.15_angstrom": {"Hf1": [5.09, 5.35, 3.35], "Hf10": [10.72, 4.15, 4.31], "Hf35": [8.42, 6.57, 5.19], "O39": [9.47, 5.71, 3.65], "O45": [0.88, 2.35, 4.8], "O46": [3.86, 3.16, 9.61], "O49": [6.42, 4.87, 9.37], "O58": [9.27, 2.63, 3.67], "O59": [3.93, 1.49, 5.28], "O61": [5.26, 3.39, 3.93], "O67": [4.76, 5.16, 5.6], "O69": [8.64, 3.38, 6.21], "O74": [10.36, 5.59, 5.86], "O78": [8.62, 7.76, 7.02], "O80": [1.32, 5.01, 4.59], "O83": [7.25, 5.61, 6.63], "O85": [3.57, 4.52, 2.01], "O88": [6.97, 5.42, 4.13], "O89": [5.89, 3.63, 0.71], "O91": [2.09, 4.25, 7.06], "O92": [8.88, 5.01, 8.7], "O94": [10.06, 9.93, 0.15], "O99": [5.61, 3.14, 7.33], "O102": [6.92, 1.93, 5.29], "Yb108": [2.97, 3.5, 5.14]}}]}